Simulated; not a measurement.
{"fragment": "NH2", "formula": "H2N", "covered_by": "NH*, 16 in the cell, or 14.4 a nm²", "face": "Mo(321)", "about": "Part of a network of reactions for the thermal atomic layer deposition of Mo on itself. The slab was cut from the crystal at rev-vdW-DF2's lattice (a = 3.149 Å), and is 8.2 Å thick, with its lowest 45% of atoms held. It has narrow (110) terraces, between close-packed steps. In rev-vdW-DF2's tests of this slab with Cl, CO and an adatom, a finer k-mesh than the energies' moved an energy of adsorption by up to 0.02 eV (0.9%), a wider cell (where the site was the same) by 0.010 eV (0.5%), and more held layers by 0.007 eV (0.4%), where the percentages are of those energies' mean size.", "method": "Plane-wave PAW DFT in our DFT code. rev-vdW-DF2 made the structures and vibrations, from starts that learned potentials proposed, and r²SCAN+rVV10, optB88-vdW and RPBE are single points on those structures. optB88-vdW is close kin to rev-vdW-DF2, so their agreement shows little. RPBE has no dispersion, so it binds large fragments too weakly, to the slab and to each other. A star marks what is adsorbed. Energies are electronic, with no zero-point energy unless they say so. PET-MAD ran with D3 dispersion. The slab is Mo66, with its lowest 30 atoms held, in a cell of 1.11 nm² by 25 Å, with a dipole correction. Its k-mesh is 2×2 shifted for structures and 3×3 for energies, which are extrapolated from a Gaussian smearing of 0.2 eV. Each energy had a search for lower electronic states. rev-vdW-DF2's also tested for a magnet, and the other methods have spin only where it found one. In a bond or a structure the slab's atoms are marked (s) and the layer's (l), and z is from the slab's highest atom under the layer alone. Atoms count as bonded within 1.22 times the sum of their covalent radii plus 0.1 Å, and hollows of different stacking aren't told apart. Wavenumbers are with the slab held still, so by the reduced mass the stretch of a bond to one of its atoms is too low, by up to about half where that atom is much the lighter. The layer is held still too, so the stretch of a heavy atom's bond to one of its light atoms can be several times too low. The layer's copies are spectators, and whatever the equation names is added to them. Every structure has that same count, which stay whole on the slab but are arranged anew, and its energy is taken against the layer alone, as its own search arranged it, which needn't be the lowest way. What is added can squeeze the spectators into the rest of a small cell, which can cost more than on a wide face at this coverage. Only a metal atom that is added, bare or in a complex, may bond to spectators, and not if one of its ligands is their like. Any other bond to one counts as another species, and so as another step. Whether such a layer would form, or last at a process's temperature, isn't tested here.", "the_layer_alone_in_rev-vdW-DF2": {"copies_by_their_bonds": {"N to 3 Mo": 6, "N to 4 Mo": 6, "N to 2 Mo": 4}}, "known_errors": ["Against 9 binding energies of H, O and small molecules on Ru, Rh and Ir, derived from measurements, the mean absolute error was 0.33 eV (29% of the mean size) in rev-vdW-DF2, 0.49 (43%) in r²SCAN+rVV10, 0.33 (29%) in optB88-vdW and 0.29 (25%) in RPBE. In rev-vdW-DF2, all of them were too strong. RPBE's error is mostly that of NH₃ and two alkanes, which it binds too weakly or not at all. In rev-vdW-DF2, 7 differences between them of over 0.2 eV (0.61 on average) were 25% off, and 100% had the right sign. So rev-vdW-DF2 missed our pass mark (0.2 eV and 25%, with differences under 50% off and 85% right in sign). Trends between faces are barely tested. No measured case had a halogen, a precursor or a large ligand, or was on Mo or a compound.", "That check is of clean faces. Among spectators only two values were checked, water's binding among O on Ru and CO's barrier to burning among O on Rh (with 0.44 of a layer, against the measured 0.5), and the mean absolute error was 0.18 eV (20% of the mean size) in rev-vdW-DF2, 0.33 (37%) in r²SCAN+rVV10, 0.18 (21%) in optB88-vdW and 0.27 (30%) in RPBE. These are too few for a pass.", "A lower arrangement may exist. A fragment that is no step's reactant has seldom had such a start.", "Of 161 random states and tops on covered faces, a search twice as long from another seed found one lower by over 0.1 eV for 29 (18%), by 1.12 eV at most, and only a higher one for 25. It found one for 1 of the 2 that had none.", "In 14 random cases with no spin in the narrower cells, VASP's r²SCAN+rVV10 gave the saddles' heights over their two ends within 0.008 eV of this program's on average (1.0% of their mean size), and 0.04 eV at worst."], "search": "The learned potential PET-MAD relaxed 68 starts, and then 32 changes to the lowest. Some were set aside, as a spectator broke up (16 starts); two spectators came within bonding distance (5 starts). Another learned potential relaxed the lowest again. DFT relaxed 3 of the proposed structures.", "reaction": "NH3(g) → NH2* + 0.5 H2(g)", "its_energy_eV": {"covered": {"rev-vdW-DF2": -1.32, "r²SCAN+rVV10": -1.44, "optB88-vdW": -1.34, "RPBE": -0.72, "range": "0.72 eV, 60% of their mean size (0.12 eV without RPBE)", "signs": "agree"}, "clean": {"rev-vdW-DF2": -1.72, "r²SCAN+rVV10": -1.87, "optB88-vdW": -1.75, "RPBE": -1.31}}, "rise_from_the_clean_face_eV": {"rev-vdW-DF2": 0.4, "r²SCAN+rVV10": 0.43, "optB88-vdW": 0.41, "RPBE": 0.59, "range": "0.19 eV, 42% of their mean size (0.03 eV without RPBE)", "signs": "agree"}, "in_rev-vdW-DF2": {"bonded": "N to 2 Mo", "bonded_on_the_clean_face": "N to 2 Mo", "bonds_to_the_slab_Å": {"N1–Mo(s)": [2.12, 2.19]}, "own_bonds_Å": {"N1–H2": 1.02, "N1–H3": 1.02}, "bader_charge_e": -0.47, "bader_charges_e": {"N1": -1.12, "H2": 0.33, "H3": 0.32}, "work_function_eV": {"the_layer_alone": 3.25, "with_it": 2.92}, "wavenumbers_cm-1": "255 364 482 617 686 693 1504 3349 3435", "to_the_nearest_spectators_Å": ["N1–N(l) 2.70", "N1–N(l) 2.78", "N1–N(l) 2.86"], "structure_Å": "N1 0.00 0.00 1.47; H2 -0.50 -0.49 2.21; H3 0.60 0.70 1.91; Mo(s) 0.70 -1.12 -0.20; Mo(s) -1.35 0.80 -0.06; N(l) -0.76 -2.39 0.47; N(l) 2.11 0.45 -0.28; N(l) -2.08 1.96 1.38"}, "run_times": ["a search for a fragment's layers with the learned potential PET-MAD (114 atoms): 2,376 s on 16 vCPUs (AMD EPYC).", "anneals by molecular dynamics, and relaxations with a learned potential, and not DFT (98 atoms): 132 s on one shared H100.", "relaxations with a learned potential, and not DFT, 2 runs (98 to 101 atoms): 1 to 2 s each on one shared H100.", "rev-vdW-DF2 relaxation of a slab in our DFT code, 8 runs (98 to 101 atoms): 82 to 263 s each on 16 vCPUs (AMD EPYC, Intel Xeon).", "rev-vdW-DF2 single point on a slab in our DFT code, with a search for lower electronic states, 3 runs (98 to 101 atoms): 36 to 629 s each on 16 vCPUs (AMD EPYC, Intel Xeon).", "a search for a fragment's poses with the learned potential PET-MAD (69 atoms): 84 s on 16 vCPUs (AMD EPYC).", "a search for a fragment's poses among spectators with the learned potential PET-MAD (101 atoms): 278 s on 16 vCPUs (Intel Xeon).", "r²SCAN+rVV10 single point on a slab in our DFT code, with a search for lower electronic states, 2 runs (98 to 101 atoms): 226 to 230 s each on 16 vCPUs (AMD EPYC, Intel Xeon).", "optB88-vdW single point on a slab in our DFT code, with a search for lower electronic states, 2 runs (98 to 101 atoms): 75 to 88 s each on 16 vCPUs (AMD EPYC).", "RPBE single point on a slab in our DFT code, with a search for lower electronic states, 2 runs (98 to 101 atoms): 75 to 160 s each on 16 vCPUs (AMD EPYC, Intel Xeon).", "rev-vdW-DF2 force constants of an adsorbate by finite differences in our DFT code (101 atoms): 492 s on 16 vCPUs (Intel Xeon)."]}